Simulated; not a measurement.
{"formula": "MgV3O8", "space_group": "C2/c", "property": "dielectric response", "method": {"name": "r²SCAN+U (U = 1 eV on V) finite displacements for the vibrations and the Born charges, by forces and Berry phases, and HSE06 perturbation theory for the electronic permittivity, at 0 K, in its magnetic order", "program": "dft", "known_error": "In our tests of this method on magnetic insulators in which HSE06 gave a value, most of them with a U, the electronic permittivity was typically 5% from the measured one (12 crystals, whose mean errors reached 10%), and the static one typically 7% (15, many measured at room temperature, whose mean errors reached 21%)."}, "notes": ["Perturbation theory here doesn't take r²SCAN with spin, so the electronic permittivity is HSE06's, on the same structure.", "The indices and the reflectance, at normal incidence, hold well below the gap and above the vibrations, and the polarisability is by Clausius and Mossotti's relation. A single permittivity is a mean over directions, and the single index and the reflectance follow from the mean electronic permittivity. The principal indices are listed lowest first, and the birefringence is their spread.", "Tensors have x along a and y in the plane of a and b, and a Born tensor is that of the atom at its site's listed position, with a row for each direction of the field. An element's sites are numbered in the structure's order.", "The listed frequencies are harmonic, at Γ and transverse, with each degenerate set given once. Stability away from Γ wasn't calculated.", "The remaining notes are on the crystal's structure and ground state.", "r²SCAN+U can choose the wrong magnetic order, or give one to a crystal that really has none.", "A U can give moments to a compound with one d electron that really has none, as it does the metal SrVO₃, and VO₂, whose ions really pair."], "caution": "The crystal's structure or ground state is in some doubt; see the notes after the results.", "values": {"static_permittivity": 10.7, "electronic_permittivity": 4.01, "ionic_permittivity": 6.69, "refractive_index": 2.0, "principal_refractive_indices": [1.974, 1.997, 2.035], "birefringence": 0.061, "reflectance_below_the_gap": 0.111, "electronic_polarisability_Å3_per_formula_unit": 17.8, "static_permittivity_tensor": [[10.4, 0, 0.4], [0, 9.48, 0], [0.4, 0, 12.2]], "electronic_permittivity_tensor": [[4.13, 0, 0.04], [0, 3.99, 0], [0.04, 0, 3.9]], "born_charges_e": [{"site": "Mg", "mean": 2.64, "tensor": [[2.63, 0, 0.04], [0.09, 2.71, -0.19], [0, -0.16, 2.59]]}, {"site": "V1", "mean": 4.22, "tensor": [[4.27, 0.52, -0.1], [0.85, 3.83, -0.06], [0.28, -0.02, 4.55]]}, {"site": "V2", "mean": 4.66, "tensor": [[4.5, -0.5, -0.05], [-0.78, 4.22, 0.1], [-0.02, 0.4, 5.28]]}, {"site": "V3", "mean": 4.46, "tensor": [[4.79, -0.27, 0.27], [-0.36, 4.68, 0.36], [0, 0.14, 3.92]]}, {"site": "O1", "mean": -2.19, "tensor": [[-0.6, 0, 0.17], [0.01, -0.49, 0.08], [0.13, 0.12, -5.47]]}, {"site": "O2", "mean": -2.05, "tensor": [[-1.98, -1.96, 0.31], [-1.7, -3.06, 0.53], [0.4, 0.66, -1.12]]}, {"site": "O3", "mean": -1.55, "tensor": [[-1.22, 0.88, 0.21], [0.96, -2.28, -0.42], [0.26, -0.52, -1.14]]}, {"site": "O4", "mean": -2.28, "tensor": [[-3.97, -0.48, 0.15], [-0.94, -1.48, -0.1], [0.15, -0.11, -1.4]]}, {"site": "O5", "mean": -2.22, "tensor": [[-4.03, 0.69, -0.54], [1.21, -1.56, 0.09], [-0.51, 0.06, -1.08]]}, {"site": "O6", "mean": -2.17, "tensor": [[-1.93, 1.86, -0.08], [1.51, -3.16, 0.56], [-0.09, 0.32, -1.42]]}, {"site": "O7", "mean": -2.04, "tensor": [[-1.39, -0.92, -0.25], [-0.91, -2.4, -1.01], [-0.65, -1.15, -2.35]]}, {"site": "O8", "mean": -1.48, "tensor": [[-1.06, 0.04, -0.13], [0.04, -1.02, -0.03], [0.05, -0.05, -2.36]]}], "infrared_active_frequencies_cm-1": [75, 81, 94, 107, 109, 120, 127, 153, 154, 165, 166, 183, 187, 201, 211, 212, 221, 224, 230, 235, 236, 247, 265, 267, 268, 287, 290, 309, 310, 319, 323, 325, 335, 345, 350, 354, 358, 378, 378, 388, 391, 394, 398, 404, 422, 422, 431, 439, 449, 489, 494, 506, 510, 725, 730, 768, 780, 795, 799, 851, 861, 907, 910, 938, 951, 977, 1013, 1016, 1053], "permittivity_that_each_adds": [0.1, 0.06, 0.01, 0.0, 0.3, 0.02, 0.01, 0.2, 0.0, 0.08, 0.09, 0.03, 0.0, 0.06, 0.01, 0.17, 0.01, 0.14, 0.0, 0.02, 0.25, 0.19, 0.02, 0.23, 0.01, 0.23, 0.09, 0.11, 0.38, 0.02, 0.07, 0.12, 0.09, 0.09, 0.04, 0.04, 0.0, 0.79, 0.16, 0.07, 0.01, 0.05, 0.29, 0.01, 0.12, 0.06, 0.01, 0.0, 0.02, 0.02, 0.05, 0.16, 0.0, 0.01, 0.58, 0.19, 0.14, 0.14, 0.06, 0.12, 0.0, 0.1, 0.04, 0.1, 0.01, 0.06, 0.02, 0.04, 0.0], "other_optical_frequencies_cm-1": [62, 67, 75, 92, 98, 109, 111, 114, 125, 126, 138, 142, 145, 157, 160, 168, 180, 193, 197, 217, 226, 235, 252, 252, 256, 266, 267, 275, 277, 300, 315, 317, 318, 318, 342, 345, 350, 351, 365, 370, 379, 380, 386, 392, 394, 400, 401, 422, 424, 431, 438, 452, 475, 485, 527, 528, 697, 703, 761, 777, 807, 807, 823, 875, 897, 899, 923, 943, 976, 985, 1016, 1017], "highest_polar_longitudinal_frequency_cm-1": 1062}, "structure": {"cell": {"a": 10.349, "b": 8.544, "c": 13.737, "beta": 101.5}, "sites": [["Mg", "8f", 0.216, 0.0647, 0.3516], ["V", "8f", 0.0161, 0.2569, 0.8882], ["V", "8f", 0.079, 0.2504, 0.1452], ["V", "8f", 0.2206, 0.4287, 0.3681], ["O", "8f", 0.0737, 0.2668, 0.0202], ["O", "8f", 0.079, 0.417, 0.8451], ["O", "8f", 0.0795, 0.0977, 0.8521], ["O", "8f", 0.0874, 0.2526, 0.344], ["O", "8f", 0.1559, 0.2504, 0.6422], ["O", "8f", 0.1627, 0.0813, 0.1846], ["O", "8f", 0.1646, 0.4055, 0.1973], ["O", "8f", 0.2478, 0.0571, 0.5117]], "relaxed_in": "r²SCAN+U (U = 1 eV on V)", "starting_structure": "a calculated one from the Alexandria database"}, "ground_state": {"method": "r²SCAN+U", "program": "dft", "energy_above_hull_meV_per_atom": 4, "magnetic_order": "antiferromagnetic", "kind_of_order_is_decided_in_this_method": false}, "notes_on_the_results": {"notes": ["Of the 6.69 that the ions add to the mean permittivity, 0.79 comes from the vibration at 378 cm⁻¹ (kinetic energy 49% V and 46% O) and 0.58 from that at 730 cm⁻¹ (64% O and 36% V). The lowest vibration that adds 0.1 or more is at 109 cm⁻¹ (81% O and 17% V), and adds 0.30. The polar vibrations' mean frequency, weighted by what each adds and taken over inverse squares, is 257 cm⁻¹. That leaves out those under 81 cm⁻¹, which together add only 0.10.", "The lowest optical vibration's kinetic energy is 47% O and 45% V, and the highest one's 81% O and 19% V.", "The structure's symmetry forbids piezoelectricity.", "For comparison, the crystal was relaxed again and calculated wholly in PBEsol, with a U of 2.4 eV on V. Its volume there is 0.2% smaller. Its gap on the k-mesh is then 1.48 eV. That gives a mean electronic permittivity of 4.77 and a static one of 11.8, with the lowest vibration at 59 cm⁻¹. That relaxation, and any run in PBEsol with phonons or Berry phases, count in this record's times, but not in its values.", "The remaining notes are on the crystal's structure and ground state.", "The magnetic order is undecided, since the lowest states are too close to rank with confidence.", "The gap depends on the order: in r²SCAN+U and on the same k-points, another state, with a net moment of 1.0 μB per formula unit, has a gap that is 0.06 eV narrower."]}, "run_times": {"this_property": ["r²SCAN+U finite-difference Γ-point phonons with their ground state (48 atoms, 30 k-points, spin-polarised): 83 min on 16 vCPUs (AMD EPYC).", "r²SCAN+U single point with Berry-phase polarisation, 73 runs (48 atoms, 75 k-points, spin-polarised): 77 s to 3.6 min each on 16 vCPUs, summing to 2.5 h.", "HSE06 single point (48 atoms, 9 k-points, spin-polarised): 11 min on 16 vCPUs (AMD EPYC).", "HSE06 DFPT permittivity and Born charges with their ground state (48 atoms, 9 k-points, further k-points of its own for the field's response, spin-polarised): 16 min on 32 vCPUs (AMD EPYC).", "PBEsol+U single point, 3 runs (48 atoms, spin-polarised): from 20 s (18 k-points) to 50 s (72 k-points) on 16 vCPUs, summing to 91 s.", "PBEsol+U search for the lowest filling of the orbitals (48 atoms, 9 k-points, spin-polarised, light settings): 62 s on 4 vCPUs (AMD EPYC).", "PBEsol+U relaxation (48 atoms, 18 k-points, spin-polarised, 7 steps): 46 s on 16 vCPUs (AMD EPYC).", "PBEsol+U single point with band energies, 2 runs (48 atoms, 72 k-points, spin-polarised): 50 s (bands at 5 k-points) and 99 s (bands at 51 k-points) on 16 vCPUs (AMD EPYC).", "PBEsol+U DFPT Γ-point phonons, permittivity and Born charges with their ground state (48 atoms, 42 k-points, further k-points of its own for the field's response, spin-polarised): 44 min on 16 vCPUs (Intel Xeon).", "Together these used 87 vCPU-hours."]}}